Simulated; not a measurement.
{"formula": "Sr4OF6", "space_group": "P4_2/nmc", "property": "spin–orbit splittings at the band edges", "method": {"name": "r²SCAN with spin–orbit coupling", "program": "dft", "known_error": "In our tests on 11 semiconductors with no atom heavier than tellurium, r²SCAN's split-off energies were typically 5% under the measured ones (in Carrier and Wei, arXiv:cond-mat/0403409), while its gaps are usually too narrow, and its spin splittings have had only one test against measurement (Sakano et al., arXiv:1205.3005)."}, "notes": ["The bands, and so the gap, were made self-consistent with spin–orbit coupling, with no atom moved.", "The crystal has an inversion, which with time reversal keeps every level twofold, so no band's spins are split.", "The remaining notes are on the crystal's structure and ground state.", "The gap of a halide in r²SCAN is typically 25 to 35% too narrow, by our tests."], "values": {"r²SCAN_gap_without_the_coupling_eV": 4.37, "r²SCAN_gap_with_the_coupling_eV": 4.37, "valence_top_at": "Γ", "conduction_bottom_at": "Γ", "valence_spin_splitting_meV": 0, "valence_spin_splitting_coefficient_α_eV_Å": 0, "conduction_spin_splitting_meV": 0, "conduction_spin_splitting_coefficient_α_eV_Å": 0}, "structure": {"origin_choice": 2, "cell": {"a": 8.14, "c": 5.828}, "sites": [["Sr", "8g", 0.25, 0.0051, 0.046], ["O", "2a", 0.75, 0.25, 0.75], ["F", "4d", 0.25, 0.25, 0.2927], ["F", "8f", 0.5306, 0.4694, 0.25]], "relaxed_in": "r²SCAN", "starting_structure": "a calculated one from the Open Quantum Materials Database"}, "ground_state": {"method": "r²SCAN", "program": "dft", "energy_above_hull_meV_per_atom": 36, "magnetic_order": "none"}, "notes_on_the_results": {"notes": ["Without the coupling, neither edge is a threefold level that lies clear of the other bands, so no split-off energy is given."]}, "run_times": {"this_property": ["r²SCAN+SOC single point with band energies (22 atoms, 24 k-points, with a search for the band edges over many further k-points): 17 s on 16 vCPUs (AMD EPYC)."]}}